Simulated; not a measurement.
{"formula": "ScV2Al20", "space_group": "Fd-3m", "property": "dilute substitutional solute", "of": {"solute": "P"}, "method": {"name": "r²SCAN supercell, relaxed in a fixed cell and corrected for its strain", "program": "dft", "known_error": "In pure non-magnetic metals, plain r²SCAN missed 22 measured heats of solution by 0.13 eV on average and up to 0.5, 32 changes of volume by 0.6 Å³ and up to 3.8, with transition metals' the worst, and 18 bindings with a vacancy by 0.07 eV and up to 0.2, and all three heats at saturation were 0.3 to 0.7 eV too high; no compound was checked."}, "notes": ["One atom of P took the place of one of Al or Sc or V in a supercell of 92 atoms that repeats every 10.1 Å, and the atoms were relaxed in the fixed cell. Each of five unlike sites was calculated.", "An element's sites are numbered in the order in which the structure lists them."], "structure": {"origin_choice": 2, "cell": {"a": 14.323}, "sites": [["Sc", "8a", 0.125, 0.125, 0.125], ["V", "16d", 0.5, 0.5, 0.5], ["Al", "16c", 0, 0, 0], ["Al", "48f", 0.4862, 0.125, 0.125], ["Al", "96g", 0.0594, 0.0594, 0.3244]], "relaxed_in": "r²SCAN", "starting_structure": "a measured one from the Crystallography Open Database"}, "values": {"replaces": "Al", "site": ["Al", "96g", 0.0594, 0.0594, 0.3244], "heat_of_solution_from_its_element_eV": 0.43, "chemical_potential_of_the_replaced_atom_for_that_heat_from_its_element_eV": 0.0, "heat_of_solution_at_saturation_eV": 1.92, "change_of_volume_Å3_per_solute_atom": -0.4}, "ground_state": {"method": "r²SCAN", "program": "dft", "energy_above_hull_meV_per_atom": 17, "magnetic_order": "none"}, "notes_on_the_results": {"notes": ["Its heat of solution on Al3 is 0.43 eV, counted from black P (space group Cmce; measured enthalpies usually start from red P or else from white P, which lies higher). That is for the growth of the host that favours the solute most, with a chemical potential, counted from the element at 0 K, of 0.00 eV for Al, in equilibrium with elemental Al. The heat would be 0.48 eV on Al1, 0.78 eV on Al2, 0.96 eV on Sc and 1.84 eV on V, in the growth that favours each. At saturation the heat on Al3 is 1.92 eV, with chemical potentials, counted from the elements at 0 K, of −1.49 eV for P and 0.00 eV for Al, in equilibrium with elemental Al and solid AlP from the Materials Project. The higher the heat at saturation, the less dissolves.", "With the P on Al3, relaxing moves the nearest atoms: 10 Al by between 0.19 Å inwards and 0.10 Å outwards; 1 V by 0.02 Å outwards; 1 Sc by 0.26 Å outwards. The P ends 0.27 Å off the site, and as nearest neighbours has 1 V at 2.56 Å, 10 Al at 2.61 to 3.33 Å and 1 Sc at 3.66 Å. By the cell's stress and the host's bulk modulus, each atom of P would shrink the crystal by 0.4 Å³, or 2% of a mean atom's volume. This state has no moments, and no run started with one on the solute.", "On Al1 the P would change the volume by +7.0 Å³, ends 0.91 Å off the site, and has 4 Al at 2.41 to 2.74 Å and 1 Sc at 2.82 Å. On Al2 it would change the volume by −2.7 Å³, and has 2 V at 2.49 Å and 10 Al at 2.53 to 3.15 Å. On Sc it would change the volume by +6.9 Å³, and has 16 Al at 2.62 to 3.15 Å. On V it would change the volume by +12.1 Å³, ends 0.85 Å off the site, and has 6 Al at 2.33 to 2.66 Å.", "No site between the atoms was calculated. Each cell was relaxed again after the P had been pushed 0.3 Å off its place, so that no symmetry could hold it. That lowered the cell's energy by 0.49 eV for the lone P on Al1, 0.03 eV for the lone P on Al2 and 0.21 eV for the lone P on V, and the results above are for those forms. A lower form may still have been missed. Zero-point motion and the entropy of vibrations are left out."]}, "run_times": {"this_property": ["Choice of a supercell: 2 s on 16 vCPUs (AMD EPYC).", "r²SCAN single point, 19 runs: from 14 s (46 atoms, 192 k-points) to 11 min (92 atoms, 96 k-points) on 16 vCPUs, summing to 37 min.", "r²SCAN relaxation in a fixed cell, 18 runs (92 atoms, 18 k-points): from 21 s (3 steps) to 1.7 min (10 steps) on 16 vCPUs, summing to 15 min.", "Together these used 14 vCPU-hours.", "Its runs, timed or not, include those on the perfect crystal, but not any shared ones behind its elements' energies and its competing phases."]}}